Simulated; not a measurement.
{"material": "amorphous Si₂₂Te₇₈ oxide", "family": "optical oxide films and glasses", "design": {"base": "Te", "second": "Si", "second_percent": 22, "third": null, "third_percent": 0, "fourth": null, "fourth_percent": 0}, "nominal_atomic_percent": {"O": 66.67, "Si": 7.33, "Te": 26.0}, "method": "One cell of this glass, which learned potentials quenched from the melt and DFT then relaxed. One cell's values scatter about the glass's. Springs kept the hot anions from pairing. So fast a quench leaves more disorder than a real glass has, and the composition may really crystallise or unmix. VASP then calculated the cells in r²SCAN+rVV10 at one k-point, without spin. A cell counts as relaxed if no force is over 0.15 eV/Å. A learned potential proposes how the ions follow a strain or a field, and directions in which it slides are pinned. That can leave one cell's modulus a fifth too high. The moduli are Voigt's averages, an upper bound. Neighbours are counted within 1.32 times the cation's usual distance to its three nearest anions, and their means are over the cations. The mean bond length averages each kind of bond's median. The formation energy is from the elements' crystals and molecules, whose runs had their own cutoff and k-meshes, with no correction. The electrons' responses are plain r²SCAN's. The spectrum is of independent electrons on a finer mesh, with the empty bands raised by HSE06's shift. Tauc's line is fitted where α is 30,000 to 200,000 per cm, and no gap is given where it ends well below the cells' lowest transitions. The index is at 633 nm, from ε∞ in a finite field, with that spectrum's dispersion.", "check_against_measurements": {"summary": "Against measurements on dense films and bulk glasses of oxides and oxynitrides, this method's mean error, and its root-mean-square error in a change, were: density 1% low and 5% (45 cases); Young's modulus 18% low and 21% (29 cases); index 1% high and 3% (34 cases); dielectric constant κ 3% low and 37% (76 cases); Tauc gap 13% low and 23% (31 cases, and 1 with no value). Over amorphous materials of all sorts, they were 1% high and 2% for 50 bond lengths, and 1% high and 13% for 53 coordination numbers. No formation energy or thermal conductivity was compared.", "properties": {"density": {"bar": "met", "least_change_taken_as_resolved": "12%"}, "Young's modulus": {"bar": "missed, with an error in a change of 21% (23% among films), against a bar of 11% and 64% for predicting no change", "least_change_taken_as_resolved": "26%"}, "refractive index": {"bar": "missed, with an error in a change of 4.1% among films, against a bar of 3.5% and 19% for predicting no change", "least_change_taken_as_resolved": "7%"}, "dielectric constant κ": {"bar": "missed, with an error in a change of 37% (45% among films), against a bar of 15% and 90% for predicting no change", "least_change_taken_as_resolved": "57%"}, "Tauc gap": {"bar": "missed, with an error in a change of 23%, against a bar of 9% and 39% for predicting no change", "least_change_taken_as_resolved": "26%"}, "mean bond length": {"bar": "missed, with an error in a change of 2.7% among films, against a bar of 2% and 22% for predicting no change", "least_change_taken_as_resolved": "4%"}, "mean coordination number": {"bar": "missed, with an error in a change of 13% (15% among films), against a bar of 10% and 69% for predicting no change", "least_change_taken_as_resolved": "17%"}}}, "atoms_in_the_cell": {"O": 66, "Si": 7, "Te": 26}, "density_g_per_cm3": 5.129, "youngs_modulus_gpa": 62.424, "mean_coordination": 4.242, "mean_bond_length_angstrom": 1.902, "formation_energy_ev_per_atom": -1.47, "static_dielectric_constant": 19.112, "refractive_index": 2.084, "tauc_gap_ev": 3.587, "bulk_modulus_gpa": 33.349, "shear_modulus_gpa": 26.272, "electronic_dielectric_constant": 4.114, "hse06_gap_between_levels_at_gamma_ev": 3.942, "failures": [], "structure_from_the_learned_potential": {"cubic_cell_side_angstrom": 11.235, "positions_angstrom": {"O": [[9.272, 3.562, 11.075], [10.982, 3.846, 4.369], [9.479, 9.339, 1.869], [5.957, 10.623, 0.587], [0.95, 4.814, 10.35], [4.555, 9.46, 4.675], [8.634, 5.879, 1.013], [2.873, 10.642, 2.292], [5.412, 7.12, 3.633], [10.357, 6.832, 10.232], [11.172, 10.603, 5.704], [10.854, 8.389, 4.124], [1.336, 1.562, 4.482], [8.761, 9.859, 4.433], [7.957, 5.921, 7.739], [5.618, 0.397, 6.717], [10.858, 4.411, 1.683], [9.204, 1.501, 9.335], [2.457, 2.917, 10.777], [2.209, 0.509, 6.953], [10.018, 0.425, 0.848], [4.716, 3.877, 0.353], [8.504, 7.481, 5.499], [7.661, 4.265, 5.257], [1.961, 7.429, 10.748], [3.49, 3.079, 2.795], [3.844, 1.991, 5.431], [6.981, 5.914, 10.189], [6.345, 1.781, 4.449], [4.069, 1.067, 0.799], [2.382, 10.041, 9.029], [3.6, 5.404, 9.596], [10.943, 10.979, 8.291], [8.436, 0.426, 6.999], [5.736, 4.741, 8.15], [0.534, 9.566, 0.681], [3.531, 3.171, 7.747], [4.526, 8.907, 1.789], [11.183, 8.255, 8.366], [2.31, 4.221, 5.146], [0.457, 2.48, 8.712], [6.367, 7.081, 1.25], [1.339, 0.672, 10.698], [4.863, 4.703, 5.621], [9.634, 1.594, 4.994], [6.888, 9.164, 2.855], [3.541, 8.435, 7.119], [5.094, 0.025, 2.913], [5.043, 10.138, 8.829], [10.695, 5.281, 7.966], [9.85, 6.033, 3.701], [8.185, 8.172, 10.955], [1.896, 9.461, 4.439], [8.803, 3.306, 7.512], [5.69, 7.362, 8.34], [7.358, 1.718, 0.125], [7.787, 0.517, 2.469], [8.398, 3.757, 2.444], [8.474, 8.481, 8.442], [3.512, 10.116, 11.202], [6.999, 9.525, 6.603], [5.754, 4.292, 3.141], [6.496, 1.664, 8.743], [3.199, 6.797, 5.048], [0.073, 10.798, 3.043], [0.43, 6.957, 1.783]], "Si": [[5.754, 8.089, 2.369], [0.315, 9.84, 4.348], [6.609, 6.071, 8.625], [10.668, 10.405, 1.577], [4.415, 10.591, 1.368], [7.562, 6.784, 0.195], [9.279, 4.402, 1.188]], "Te": [[7.785, 2.763, 9.769], [6.827, 10.99, 8.108], [4.748, 7.756, 5.525], [5.669, 2.266, 6.121], [3.722, 4.919, 4.061], [0.604, 6.367, 9.055], [9.018, 8.177, 3.45], [10.808, 2.06, 3.692], [1.161, 10.137, 7.339], [1.772, 8.189, 1.197], [9.187, 4.961, 6.642], [6.812, 10.946, 3.929], [0.511, 2.495, 10.557], [3.918, 4.974, 7.594], [2.868, 4.742, 11.19], [3.122, 0.384, 10.088], [7.435, 5.053, 3.567], [2.065, 2.39, 6.16], [7.805, 11.126, 0.619], [10.024, 1.455, 7.497], [0.284, 5.442, 3.19], [4.073, 8.546, 8.939], [4.994, 2.586, 1.746], [8.855, 9.083, 6.484], [9.784, 8.662, 9.809], [3.248, 10.848, 4.116]]}}, "structure_relaxed_by_dft": {"cubic_cell_side_angstrom": 11.395, "positions_angstrom": {"O": [[9.37, 3.598, 11.282], [11.169, 3.906, 4.359], [9.617, 9.374, 1.983], [6.002, 10.913, 0.611], [0.98, 4.864, 10.463], [4.577, 9.599, 4.721], [8.703, 5.948, 1.003], [2.927, 10.749, 2.326], [5.448, 7.311, 3.618], [10.476, 6.888, 10.345], [11.37, 10.739, 5.771], [10.994, 8.523, 4.223], [1.389, 1.619, 4.532], [8.843, 9.961, 4.548], [8.057, 5.969, 7.917], [5.737, 0.412, 6.865], [10.95, 4.534, 1.701], [9.395, 1.557, 9.492], [2.476, 2.975, 10.945], [2.21, 0.508, 7.001], [10.063, 0.321, 0.919], [4.707, 3.91, 0.401], [8.705, 7.61, 5.677], [7.792, 4.307, 5.332], [1.842, 7.575, 10.839], [3.645, 3.099, 2.928], [3.919, 1.94, 5.57], [7.018, 6.016, 10.349], [6.402, 1.757, 4.549], [4.066, 1.142, 0.922], [2.41, 10.258, 9.121], [3.644, 5.433, 9.681], [11.094, 11.159, 8.356], [8.57, 0.49, 7.155], [5.792, 4.848, 8.256], [0.491, 9.684, 0.733], [3.58, 3.239, 7.831], [4.63, 9.094, 1.722], [11.295, 8.311, 8.492], [2.423, 4.183, 5.181], [0.51, 2.529, 8.826], [6.484, 7.247, 1.251], [1.347, 0.732, 10.799], [4.926, 4.674, 5.694], [9.871, 1.658, 5.107], [6.968, 9.342, 2.852], [3.686, 8.587, 7.182], [5.138, 0.014, 2.974], [5.173, 10.257, 8.953], [10.816, 5.406, 8.068], [10.025, 6.149, 3.758], [8.319, 8.239, 11.063], [1.92, 9.601, 4.465], [8.952, 3.388, 7.683], [5.808, 7.477, 8.459], [7.53, 1.698, 0.121], [7.837, 0.496, 2.518], [8.491, 3.863, 2.498], [8.617, 8.563, 8.537], [3.539, 10.357, 11.354], [7.145, 9.708, 6.729], [5.862, 4.38, 3.245], [6.678, 1.676, 8.891], [3.311, 6.861, 5.144], [0.042, 10.909, 3.096], [0.422, 7.084, 1.808]], "Si": [[5.833, 8.26, 2.347], [0.33, 9.969, 4.408], [6.687, 6.146, 8.768], [10.765, 10.482, 1.648], [4.455, 10.792, 1.373], [7.653, 6.878, 0.187], [9.366, 4.48, 1.214]], "Te": [[7.946, 2.764, 9.945], [6.957, 11.172, 8.229], [4.821, 7.866, 5.507], [5.752, 2.253, 6.208], [3.853, 4.872, 4.089], [0.576, 6.488, 9.169], [9.164, 8.293, 3.589], [11.01, 2.098, 3.777], [1.163, 10.35, 7.418], [1.731, 8.284, 1.151], [9.307, 5.04, 6.822], [6.855, 11.064, 3.942], [0.561, 2.581, 10.659], [3.988, 5.024, 7.666], [2.886, 4.812, 11.273], [3.099, 0.353, 10.163], [7.546, 5.11, 3.672], [2.14, 2.431, 6.207], [7.881, 11.275, 0.664], [10.152, 1.492, 7.64], [0.257, 5.518, 3.204], [4.246, 8.649, 8.973], [5.053, 2.596, 1.734], [8.982, 9.233, 6.613], [9.905, 8.716, 9.922], [3.282, 10.967, 4.143]]}}, "run_times": ["melt and quench on the learned potential PET-MAD-S 1.6 (with VASP's single points, to correct its pressure), 6 runs (99 to 102 atoms): 3,096 to 5,848 s each on 4 vCPUs (AMD EPYC, Intel Xeon).", "r²SCAN+rVV10 relaxation in VASP, 6 runs (99 to 102 atoms): 457 to 1,050 s each on 16 vCPUs (AMD EPYC, Intel Xeon).", "r²SCAN response to a field in VASP, 4 runs (99 to 102 atoms): 812 to 2,603 s each on 16 vCPUs (AMD EPYC, Intel Xeon).", "r²SCAN response to a field in VASP (again, by damped steps, as the Born charges had missed their sum rule) (99 atoms): 2,524 s on 16 vCPUs (Intel Xeon).", "r²SCAN+rVV10 force constants in VASP, 4 runs (99 to 102 atoms): 335 to 624 s each on 16 vCPUs (AMD EPYC, Intel Xeon).", "r²SCAN+rVV10 elastic constants in VASP, 5 runs (99 to 102 atoms): 904 to 1,732 s each on 16 vCPUs (AMD EPYC, Intel Xeon).", "HSE06 levels in VASP, 4 runs (99 to 102 atoms): 130 to 209 s each on 16 vCPUs (AMD EPYC, Intel Xeon).", "r²SCAN optical spectrum in VASP, 4 runs (99 to 102 atoms): 353 to 874 s each on 16 vCPUs (AMD EPYC, Intel Xeon).", "r²SCAN+rVV10 elastic constants in VASP, with no result: 943 s on 16 vCPUs (AMD EPYC)."]}